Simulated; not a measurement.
{"formula": "KFeCr2O8", "space_group": "C2/m", "property": "altermagnetism and spin splitting", "method": {"name": "r²SCAN+U (U = 2.5 eV on Fe and 1 eV on Cr)", "program": "dft", "known_error": "Its classing of a given order agreed with a second analysis for all 137 antiferromagnets in our tests, so it is as sure as the calculated order and structure."}, "notes": ["In the calculated order, spins are opposed in all of the Fe–Fe pairs at 5.12 Å and in none at 5.50 Å. The real crystal's pattern can be another.", "The remaining notes are on the crystal's structure and ground state.", "In our tests on oxides, the gap in r²SCAN with a U missed measured ones by 0.5 eV on average, and was about as often too wide as too narrow.", "r²SCAN+U can choose the wrong magnetic order, or give one to a crystal that really has none."], "structure": {"cell": {"a": 8.64, "b": 5.496, "c": 7.682, "beta": 94.9}, "sites": [["K", "2a", 0, 0, 0], ["Fe", "2c", 0, 0, 0.5], ["Cr", "4i", 0.3743, 0, 0.7074], ["O", "4i", 0.2284, 0, 0.5568], ["O", "4i", 0.3152, 0, 0.8986], ["O", "8j", 0.0191, 0.2513, 0.3156]], "relaxed_in": "r²SCAN+U (U = 2.5 eV on Fe and 1 eV on Cr)", "starting_structure": "a calculated one from the Materials Project"}, "values": {"is_altermagnet": false, "largest_spin_moment_within_a_sphere_μB": 3.99}, "ground_state": {"method": "r²SCAN+U", "program": "dft", "energy_above_hull_meV_per_atom": 0, "magnetic_order": "antiferromagnetic"}, "notes_on_the_results": {"notes": ["It isn't an altermagnet, since a translation takes one spin's atoms to the other's, which makes the two spins' bands the same at every k-point. None of the orders that were searched is one."]}}